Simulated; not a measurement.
{"formula": "Na2CuAlF7", "space_group": "Imma", "property": "effective masses", "method": {"name": "r²SCAN without spin–orbit coupling or phonons, as the bare bands' conductivity masses, averaged over each edge's carriers at 300 K", "program": "The DFT code and BoltzTraP2 26.3.1"}, "notes": ["A carrier's mass is the harmonic mean over directions.", "The distance to the next band is the least at one k-point, among the states within 0.1 eV of the edge.", "The moments are held in their order, which a real crystal may have lost at 300 K. Another order, even of nearly the same energy, can halve or double a heavy mass.", "Values are capped at 50 mₑ. A heavier mass is only rough, and the interpolation's noise can make it far too light.", "The remaining notes are on the crystal's structure and ground state.", "r²SCAN can choose the wrong magnetic order, or give one to a crystal that really has none."], "caution": "Some of these results are doubtful; see the notes after them.", "structure": {"cell": {"a": 6.885, "b": 10.171, "c": 7.437}, "sites": [["Na", "4a", 0, 0, 0], ["Na", "4c", 0.25, 0.25, 0.25], ["Cu", "4d", 0.25, 0.25, 0.75], ["Al", "4b", 0, 0, 0.5], ["F", "4e", 0, 0.25, 0.8529], ["F", "8h", 0, 0.0794, 0.2772], ["F", "16j", 0.1911, 0.1126, 0.5581]], "relaxed_in": "r²SCAN", "starting_structure": "a calculated one from the Open Quantum Materials Database"}, "values": {"electron_mass_mₑ": 10, "electron_masses_by_direction_mₑ": {"along a": 8.3, "along b": 8.3, "along c": 18}, "electron_density_of_states_mass_mₑ": 7.3, "effective_density_of_conduction_states_at_300_K_per_cm3": 4.9e+20, "distance_to_the_next_conduction_band_of_its_spin_eV": 0.0, "hole_mass_mₑ": 5.0, "hole_masses_by_direction_mₑ": {"along b": 2.5, "along c": 5.0, "along a": "over 50"}, "hole_density_of_states_mass_mₑ": 7.3, "effective_density_of_valence_states_at_300_K_per_cm3": 5e+20, "distance_to_the_next_valence_band_of_its_spin_eV": 0.07}, "ground_state": {"method": "r²SCAN", "program": "dft", "energy_above_hull_meV_per_atom": 19, "magnetic_order": "antiferromagnetic"}, "notes_on_the_results": {"notes": ["Holes: 2.51 mₑ along b, 5.00 along c and over 1100 along a, with a harmonic mean of 5.01. Their density-of-states mass, with all bands and valleys, is 7.32 mₑ. At the edge's own wavevector, the next band of its spin lies 0.28 eV lower. Among the states within 0.1 eV of the edge, that vertical distance falls to about 0.07 eV.", "The gap of these bands, 0.99 eV, is well under HSE06's, 4.40, but HSE06 can overstate the gaps of such compounds, so either may be the nearer.", "The magnetic cell is twice as large as the crystal's primitive cell. That folds the bands, so the next band can be the same one, brought from another wavevector.", "The remaining notes are on the crystal's structure and ground state.", "Without a U, the gap in r²SCAN of a compound with moments on an open d shell can be several times too narrow."], "on_the_method": {"known_error": "We have no test on magnets or on bands as narrow as its electrons' and holes', whose masses depend strongly on the functional, and whose real carriers often hop as small polarons."}}, "run_times": {"this_property": ["r²SCAN single point with band energies, 6 runs (44 atoms, 72 k-points, spin-polarised): from 24 s (bands at 1 k-point) to 3.3 min (bands at 320 k-points) on 16 vCPUs, summing to 8.3 min.", "BoltzTraP2, band interpolation and Boltzmann transport (44 atoms, 8 bands, 261 irreducible k-points): 3 s on 4 vCPUs (AMD EPYC).", "Together these used 2.2 vCPU-hours."]}}